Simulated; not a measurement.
{"title": "S in place of P, by its depth in GaP(110)", "sort": "surface segregation", "process": "epitaxy on GaP from the vapour, or its doping, pretreatment or contamination", "equation": "S (deep) + P (shallow) → S (shallow) + P (deep)", "surface": "GaP(110): unreconstructed, and the face of cleavage rather than the usual one of growth. It is clean.", "series": [{"series": "surface segregation, as the dopant changes (its sublattice: anion sites; crystal: GaP; face: (110); cover: none)", "what_changes": "the dopant", "here": "S"}, {"series": "surface segregation, as the crystal changes (dopant: S; its sublattice: anion sites; face: (110); cover: none)", "what_changes": "the crystal", "here": "GaP"}], "method": {"slab": "The slab has 9 atomic layers, and was built at the bulk's r²SCAN+rVV10 lattice constants. Its lowest layer is held, as is the underside's ending of H. The top's reconstruction and cover were chosen, and weren't tested against others. The dopant was relaxed from the lattice's sites, and from those with four neighbours in the lattice also with one bond stretched. No other form, such as an interstitial, was searched for. For this record DFT relaxed all but the 24 held atoms of the slab's 120 (Ga₅₄P₅₃H₁₂S), in a periodic cell of 11.53 by 10.87 Å at 90° (1.25 nm²) that is 30 Å high.", "dft": "Plane-wave PAW DFT in our DFT code, with a cutoff of 510 eV (around which the plane waves fade out), a 2×2 mesh of k-points shifted from Γ by 0.5 and 0.5 of a step, Gaussian smearing of 0.02 eV and a dipole correction. Structures were converged on r²SCAN+rVV10's own forces, to 0.03 eV/Å unless a doubt says otherwise, by our optimiser, in which a learned potential only chooses the next point. Each energy is then a single point with a search for lower electronic states, magnetic ones included. The values in HSE06-D3(BJ), rev-vdW-DF2 and RPBE are such single points on r²SCAN+rVV10's structures, and not those methods' own minima or saddles. RPBE has no dispersion term, so can put a state that dispersion binds, as it does a large adsorbed molecule, far too high. The values on a finer k-mesh are single points on the same structures.", "search": "Each slab was relaxed by DFT from the built lattice, with no search for rebuilt forms, so a lower form may exist.", "warnings": "The optimiser's points go through the program's interface for dynamics, which can warn of a trajectory's energy whenever the search jumps to an unrelated structure. A real change of electronic state at a given structure shows against its single point, and is then listed as a doubt."}, "known_errors": ["This sort of step missed our check against measurements. Against 6 measured segregation enthalpies on Si(001) and Ge(001), r²SCAN+rVV10 was off by 0.29 eV on average (53% of their mean size), and too low in 4. On the same structures the error was 0.30 eV (53%) in HSE06-D3(BJ), 0.26 eV (47%) in rev-vdW-DF2, 0.28 eV (51%) in RPBE. Of 9 differences over 0.3 eV between those cases, r²SCAN+rVV10 had the right sign in 8, and was off by 0.39 eV (72%) on average. The references are all one laboratory's, from growth that may not have reached equilibrium, and no compound was checked.", "On our structures, mostly of non-metals, VASP's single points repeated 133 of r²SCAN+rVV10's barriers to 0.008 eV on average (1% of their mean size), and 159 reaction energies to 0.012 eV (1%). A finer k-mesh moved such values by under 0.01 eV on average (under 1%), and by 0.17 eV at most.", "Segregation energies can depend more on the k-mesh than that average, where the dopant gives a carrier. A dopant can also give its carrier to the surface's own states, and its energy then needn't have levelled off by the deep reference's layer.", "Energies are electronic ones, extrapolated to no smearing, with no zero-point, thermal or entropy terms and no spin–orbit coupling. They hold for this slab and coverage, and the slab's size wasn't varied for this case."], "doubts": ["Some of these results are doubtful; see the notes after them."], "values": [{"quantity": "segregation energy to the top atomic layer", "definition": "The neutral slab's energy with the S atom there, less that with it in the sixth atomic layer, so it's negative where the shallower site is favoured. There is one S atom to 125 Å² of the face, so neither state is the dilute bulk's. A state whose carrier was spread out was also relaxed from the structure and moments of one in which it's trapped.", "eV": {"r²SCAN+rVV10": -1.0, "HSE06-D3(BJ)": -1.07, "rev-vdW-DF2": -0.87, "RPBE": -0.91, "r²SCAN+rVV10 on a finer k-mesh": -0.94}, "agreement": "The slab's 3 methods with dispersion agree on the sign, and span 0.20 eV, or 20% of r²SCAN+rVV10's value. RPBE, without dispersion, has the same sign as r²SCAN+rVV10."}, {"quantity": "segregation energy to the second atomic layer", "definition": "As for the value before, at this site.", "eV": {"r²SCAN+rVV10": -0.39, "HSE06-D3(BJ)": -0.4, "rev-vdW-DF2": -0.35, "RPBE": -0.4, "r²SCAN+rVV10 on a finer k-mesh": -0.33}, "agreement": "The slab's 3 methods with dispersion agree on the sign, and span 0.05 eV, or 13% of r²SCAN+rVV10's value. RPBE, without dispersion, has the same sign as r²SCAN+rVV10."}, {"quantity": "segregation energy to the third atomic layer", "definition": "As for the value before, at this site.", "eV": {"r²SCAN+rVV10": -0.31, "HSE06-D3(BJ)": -0.33, "rev-vdW-DF2": -0.28, "RPBE": -0.31, "r²SCAN+rVV10 on a finer k-mesh": -0.28}, "agreement": "The slab's 3 methods with dispersion agree on the sign, and span 0.05 eV, or 16% of r²SCAN+rVV10's value. RPBE, without dispersion, has the same sign as r²SCAN+rVV10."}, {"quantity": "segregation energy to the fourth atomic layer", "definition": "As for the value before, at this site.", "eV": {"r²SCAN+rVV10": -0.24, "HSE06-D3(BJ)": -0.26, "rev-vdW-DF2": -0.23, "RPBE": -0.25, "r²SCAN+rVV10 on a finer k-mesh": -0.21}, "agreement": "The slab's 3 methods with dispersion agree on the sign, and span 0.03 eV, or 12% of r²SCAN+rVV10's value. RPBE, without dispersion, has the same sign as r²SCAN+rVV10."}], "notes": ["HSE06-D3(BJ)'s values are less sure, since the program warned of the state “S in the third atomic layer”, the state “S in the fourth atomic layer” and the state “S in the sixth atomic layer” (gap may close)."], "states": {"about": "All of these are r²SCAN+rVV10's, unless a key names another method. An atom's number is its place in the cell, and a bonded neighbour is any atom within about 1.3 times the sum of the covalent radii, which at a saddle can be a mere contact. Atoms' moments are Hirshfeld's. A slab's gap and edges are those of the whole thin slab at its k-points, surface states and underside included, so they aren't the material's own. Those points omit Γ, so they can overstate even the slab's gap, and serve only to compare states. The dipole is the whole cell's, and is positive where its positive end is on top.", "each": [{"state": "S in the top atomic layer", "formula": "Ga₅₄P₅₃H₁₂S", "forms_relaxed_by_dft": 1, "bonded_neighbours_Å": {"S2": "Ga4 2.29, Ga14 2.33, Ga5 2.49"}, "bader_charges_e": {"S2": -0.92}, "moments_muB": {"cell": 1.0, "Ga5": 0.52}, "gap_eV": {"r²SCAN+rVV10": 0.87, "HSE06-D3(BJ)": 1.17}, "band_edges_from_the_vacuum_eV": {"r²SCAN+rVV10": {"highest_filled": -4.79, "lowest_empty": -3.93}, "HSE06-D3(BJ)": {"highest_filled": -4.87, "lowest_empty": -3.7}}, "dipole_e_Å": -0.27, "positions_Å": "S2 3.81 1.24 22.62; Ga4 1.82 2.29 22.18; Ga5 5.86 2.64 22.70; Ga14 3.85 -0.09 20.70"}, {"state": "S in the second atomic layer", "formula": "Ga₅₄P₅₃H₁₂S", "forms_relaxed_by_dft": 2, "bonded_neighbours_Å": {"S17": "Ga29 2.37, Ga20 2.40, Ga21 2.40, Ga5 2.55"}, "bader_charges_e": {"S17": -0.96}, "moments_muB": {"cell": 1.0, "Ga5": 0.5}, "gap_eV": {"r²SCAN+rVV10": 0.7, "HSE06-D3(BJ)": 0.99}, "band_edges_from_the_vacuum_eV": {"r²SCAN+rVV10": {"highest_filled": -4.76, "lowest_empty": -4.07}, "HSE06-D3(BJ)": {"highest_filled": -4.84, "lowest_empty": -3.85}}, "dipole_e_Å": -0.38, "positions_Å": "Ga5 5.77 2.55 22.77; S17 5.77 4.00 20.66; Ga20 3.82 5.40 20.78; Ga21 7.71 5.40 20.78; Ga29 5.77 2.61 18.73"}, {"state": "S in the third atomic layer", "formula": "Ga₅₄P₅₃H₁₂S", "forms_relaxed_by_dft": 3, "bonded_neighbours_Å": {"S26": "Ga38 2.41, Ga29 2.44, Ga28 2.44, Ga14 2.55"}, "bader_charges_e": {"S26": -0.97}, "moments_muB": {"cell": 1.0}, "gap_eV": {"r²SCAN+rVV10": 0.19, "HSE06-D3(BJ)": 0.33}, "band_edges_from_the_vacuum_eV": {"r²SCAN+rVV10": {"highest_filled": -4.22, "lowest_empty": -4.03}, "HSE06-D3(BJ)": {"highest_filled": -4.14, "lowest_empty": -3.8}}, "dipole_e_Å": -0.45, "positions_Å": "Ga14 3.84 -0.14 20.94; S26 3.84 1.27 18.82; Ga28 1.85 2.68 18.79; Ga29 5.83 2.68 18.79; Ga38 3.84 -0.10 16.84"}, {"state": "S in the fourth atomic layer", "formula": "Ga₅₄P₅₃H₁₂S", "forms_relaxed_by_dft": 3, "bonded_neighbours_Å": {"S41": "Ga53 2.41, Ga45 2.44, Ga44 2.44, Ga29 2.49"}, "bader_charges_e": {"S41": -0.96}, "moments_muB": {"cell": 1.0, "Ga5": 0.11}, "gap_eV": {"r²SCAN+rVV10": 0.17, "HSE06-D3(BJ)": 0.31}, "band_edges_from_the_vacuum_eV": {"r²SCAN+rVV10": {"highest_filled": -4.31, "lowest_empty": -4.14}, "HSE06-D3(BJ)": {"highest_filled": -4.23, "lowest_empty": -3.92}}, "dipole_e_Å": -0.57, "positions_Å": "Ga29 5.77 2.56 18.89; S41 5.77 4.01 16.86; Ga44 3.78 5.42 16.90; Ga45 7.76 5.42 16.90; Ga53 5.77 2.60 14.91"}, {"state": "S in the sixth atomic layer", "formula": "Ga₅₄P₅₃H₁₂S", "forms_relaxed_by_dft": 3, "bonded_neighbours_Å": {"S65": "Ga77 2.41, Ga68 2.45, Ga69 2.45, Ga53 2.46"}, "bader_charges_e": {"S65": -0.96}, "moments_muB": {"cell": 1.0}, "gap_eV": {"r²SCAN+rVV10": 0.11, "HSE06-D3(BJ)": 0.2}, "band_edges_from_the_vacuum_eV": {"r²SCAN+rVV10": {"highest_filled": -4.24, "lowest_empty": -4.14}, "HSE06-D3(BJ)": {"highest_filled": -4.15, "lowest_empty": -3.95}}, "dipole_e_Å": -0.82, "positions_Å": "Ga53 5.77 2.58 15.05; S65 5.77 4.00 13.04; Ga68 3.77 5.41 13.04; Ga69 7.76 5.41 13.04; Ga77 5.77 2.60 11.08"}]}, "notes_on_the_results": {"doubts": ["In the deep reference the dopant's carrier is spread out, while with the dopant in some shallower sites it's trapped on one other atom. Those values include that trapping, which a hybrid tends to favour."]}, "run_times": ["r²SCAN+rVV10 relaxation in our DFT code, with the learned potential PET-MAD choosing the steps, 12 runs (120 atoms): 341 to 1,636 s each on 16 vCPUs (AMD EPYC, Intel Xeon).", "r²SCAN+rVV10 single point in our DFT code, with a search for lower electronic states, 12 runs (120 atoms): 166 to 667 s each on 16 vCPUs (AMD EPYC, AMD EPYC 9755, Intel Xeon, Intel Xeon 6975P-C).", "rev-vdW-DF2 single point in our DFT code, with a search for lower electronic states, 5 runs (120 atoms): 144 to 298 s each on 16 vCPUs (AMD EPYC, Intel Xeon).", "RPBE single point in our DFT code, with a search for lower electronic states, 5 runs (120 atoms): 172 to 354 s each on 16 vCPUs (AMD EPYC, Intel Xeon).", "HSE06-D3(BJ) single point in our DFT code, with a search for lower electronic states, 5 runs (120 atoms): 28 to 37 s each on one H100.", "r²SCAN+rVV10 single point in our DFT code, with a search for lower electronic states, 5 runs (120 atoms): 327 to 1,054 s each on 60 vCPUs (AMD EPYC)."]}